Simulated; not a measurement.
{"formula": "TlNpSbO6", "space_group": "Imma", "property": "orbital make-up of the electronic states", "method": {"name": "r²SCAN+U (U = 1 eV on Np), with Löwdin's projections of the states", "program": "dft", "known_error": "We haven't tested it with a U on an f shell, and without a U another choice of orbitals often changes a share by 10 to 60% of itself, and typically moves a centre by 0.1 eV, or by 0.3 for an early metal's d and 0.7 for a metal's p."}, "notes": ["The DFT code projects the states on free atoms' orbitals, made orthogonal by Löwdin's method, and our own script averages over energy, so counts and shares are approximate.", "A shell's centre is the mean energy of the middle 80% of its filled states, over all its element's atoms, and its marks are the means around their 10% and 90% points. Its count includes its share of the bonds, so a formally empty shell has one too.", "What a shell has below the lowest energy that is counted, as in the 2s bands of N, O and F, is left out, so its count can be short.", "Energies are from the valence-band top, and states are counted down to −12 eV, or −17 for Tl 6s and Sb 5s. A shell may have gaps between its marks, so its centre is a mean and needn't be a level. Weight in a distant band can pull a mark far out, and the centre too.", "The U lowers the filled states of the shell that it acts on and raises the empty ones, so these figures depend on its size.", "In reality the 5f states of Np are much changed by spin–orbit coupling and by correlation, which are left out, so their figures are only a rough guide.", "The shares of the highest filled and the lowest empty state are means over any states that are degenerate with them. Those within 0.3 eV can differ, since a flatter band nearby can outweigh that state.", "The rest of the states lies in shells that aren't named, such as most elements' outer s, or in no orbital, as between the atoms. Most metals' empty p shells aren't projected on, so their neighbours' counts and shares take in part of that weight.", "The d shell of Np is wide enough to take in part of the neighbours' states, so its weight in the filled states can be too high.", "These states are calculated without spin–orbit coupling, which would split Sb 5p and Tl 6p.", "The remaining notes are on the crystal's structure and ground state.", "The ground state's moments on neptunium are the spins alone, without the orbital moments that spin–orbit coupling brings. The real moments on neptunium, and their order, may be quite different, or they may vanish.", "With spin–orbit coupling a gap in r²SCAN+U is usually too narrow, so it needn't be nearer the real one than the gap without.", "r²SCAN+U can choose the wrong magnetic order, or give one to a crystal that really has none."], "caution": "The crystal's structure or ground state is in some doubt; see the notes after the results.", "structure": {"cell": {"a": 7.317, "b": 7.823, "c": 10.697}, "sites": [["Tl", "4e", 0, 0.25, 0.5657], ["Np", "4a", 0, 0, 0], ["Sb", "4c", 0.25, 0.25, 0.25], ["O", "4e", 0, 0.25, 0.3172], ["O", "4e", 0, 0.25, 0.9338], ["O", "16j", 0.1984, 0.07, 0.1242]], "relaxed_in": "r²SCAN+U (U = 1 eV on Np)", "starting_structure": "a calculated one from the Alexandria database"}, "values": {"filled_shells": {"Tl 6s": {"electrons_per_atom": 1.9, "centre_eV": -2.92, "lower_mark_eV": -4.4, "upper_mark_eV": -1.1}, "Tl 6p": {"electrons_per_atom": 0.4, "centre_eV": -2.39, "lower_mark_eV": -4.2, "upper_mark_eV": -1.1}, "Np 6d": {"electrons_per_atom": 1.7, "centre_eV": -3.34, "lower_mark_eV": -5.1, "upper_mark_eV": -1.7}, "Np 5f": {"electrons_per_atom": 3.5, "centre_eV": -1.5, "lower_mark_eV": -3.2, "upper_mark_eV": -0.4}, "Sb 5s": {"electrons_per_atom": 0.7, "centre_eV": -7.99, "lower_mark_eV": -12.4, "upper_mark_eV": -5.4}, "Sb 5p": {"electrons_per_atom": 1.0, "centre_eV": -4.6, "lower_mark_eV": -6.0, "upper_mark_eV": -2.4}, "O 2p": {"electrons_per_atom": 4.7, "centre_eV": -2.2, "lower_mark_eV": -4.9, "upper_mark_eV": -0.6}}, "shares_within_0.3_eV_of_the_valence_band_top_percent": {"O 2p": 86, "Np 5f": 7, "Tl 6s": 1, "the rest": 5}, "shares_within_0.3_eV_of_the_conduction_band_bottom_percent": {"Np 5f": 73, "Sb 5s": 9, "O 2p": 9, "the rest": 8}, "shares_of_the_highest_filled_state_percent": {"O 2p": 90, "Np 5f": 2, "Tl 6s": 1, "Tl 6p": 1, "the rest": 6}, "shares_of_the_lowest_empty_state_percent": {"Np 5f": 75, "Sb 5s": 10, "O 2p": 6, "the rest": 9}}, "ground_state": {"method": "r²SCAN+U", "program": "dft", "energy_above_hull_meV_per_atom": 43, "magnetic_order": "antiferromagnetic"}, "notes_on_the_results": {"notes": ["The remaining notes are on the crystal's structure and ground state.", "The electrons with a U may settle in several states, and this is the lowest that a search found in this cell."]}, "run_times": {"this_property": ["r²SCAN+U single point with density of states (18 atoms, 5×5×5 k-mesh, 11×11×11 k-mesh for the density of states, spin-polarised): 14 min on 16 vCPUs (Intel Xeon)."]}}